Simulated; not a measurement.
{"material": "amorphous Sr₀.₇Tb₀.₃O₁.₁₅ on 4H-SiC", "family": "amorphous insulators on GaN and silicon carbide", "design": {"channel": "4H-SiC", "host": "Sr", "guest": "Tb", "share": 0.3, "nitrogen": 0}, "what": "one cell of amorphous Sr₀.₇Tb₀.₃O₁.₁₅", "formula": "Sr32Tb14O53", "method": "Quenched from the melt with the learned potential PET-MAD, which also gave the vibrations, and relaxed with its cell in r²SCAN (our DFT code). The gap with vibrations is from one snapshot, so its difference from the gap at rest is noisy. A gap is at Γ. It passes over one filled level for every 20 anions, and up to as many empty ones that are spread over fewer than ten atoms. The optical permittivity is from r²SCAN in VASP.", "check_against_measurements": {"summary": "Barriers for holes were compared with 18 photoemission values from three groups, mostly of simple oxides on GaN. A change of insulator within one group's values was 0.63 eV off, against 1.03 eV for predicting no change, but among the metal oxides alone it was hardly better than predicting no change. Barriers for electrons failed the same check (1.6 eV off, no better than no change), and oxynitrides, the interface's own dipole and the other properties are unchecked.", "properties": {"barrier for holes": {"bar": "missed, with an error in a change of 0.63 eV, where 0.5 was allowed and predicting no change gives 1.03", "least_change_taken_as_resolved": "0.65 eV"}}, "failed": {"barrier for electrons": "an error in a change of 1.63 eV, against a bar of 0.50 and 1.60 for predicting no change"}}, "known_limit": "Against 12 measured cases on GaN and SiC, ten of this method's conduction edges were within about 0.8 eV, as often high as low. MgO's was about 3 eV too low, and that of an oxide of Al and Ti 1.5 eV too high. So a change in the barrier for electrons between insulators was no better than predicting none. Where our DFT code holds a lanthanide's 4f shell in the core, it uses pslibrary's PAW files with an added f projector. That projector was set by agreement with VASP, so a repeat in VASP isn't wholly independent.", "caveats": ["The learned potential treated Tb as Y. DFT has Tb with its 4f shell in the core, so the edges leave out any 4f levels.", "By our own rule, a cell is partly crystallised if its cations' strongest Bragg peak is over half a perfect crystal's. Glassy ones have 0.15 to 0.4 of it, and some lie between.", "The hybrid's gaps of these glasses can miss those of real films by about 2 eV either way. Silica's is 9.9 eV against a measured 8.9 (Afanas'ev and Stesmans, 2000), and MgO's barriers on GaN are 2.3 eV for holes and 0.1 for electrons, against a measured 1.2 and 2.8 (Supardan and colleagues, 2019)."], "quench_ps": 13.8, "partly_crystallised": false, "gap_ev": {"r2scan": 2.633, "hse06": 3.587, "dielectric_dependent_pbe0": 4.703, "dielectric_dependent_pbe0_with_vibrations": 4.511}, "cations": {"Sr": {"anions_around": 5.219, "median_bond_angstrom": 2.505}, "Tb": {"anions_around": 5.071, "median_bond_angstrom": 2.23}}, "largest_force_left_ev_angstrom": 0.029, "structure_from_learned_potential": {"lattice_angstrom": [[12.353, 0.0, 0.0], [0.0, 12.353, 0.0], [0.0, 0.0, 12.353]], "sites_fractional": [["Sr", 0.4307, 0.5465, 0.5895], ["O", 0.8699, 0.3791, 0.7893], ["O", 0.2126, 0.05, 0.3267], ["Tb", 0.0029, 0.9399, 0.7455], ["Sr", 0.9516, 0.2207, 0.1377], ["Sr", 0.7949, 0.8308, 0.2816], ["Sr", 0.1231, 0.1229, 0.481], ["Sr", 0.9053, 0.192, 0.8391], ["O", 0.2452, 0.512, 0.4988], ["O", 0.8474, 0.0115, 0.7954], ["O", 0.3365, 0.3858, 0.965], ["Sr", 0.6769, 0.4491, 0.8298], ["O", 0.0043, 0.7746, 0.6801], ["Tb", 0.5447, 0.9261, 0.2433], ["O", 0.6457, 0.1039, 0.5735], ["Sr", 0.2284, 0.4785, 0.1133], ["Sr", 0.2831, 0.8894, 0.4114], ["O", 0.7756, 0.5923, 0.6972], ["Sr", 0.4349, 0.2897, 0.8104], ["Tb", 0.145, 0.9887, 0.9768], ["O", 0.6364, 0.023, 0.9554], ["O", 0.7515, 0.2385, 0.3985], ["Tb", 0.8972, 0.4581, 0.6393], ["O", 0.9823, 0.1546, 0.337], ["Tb", 0.9763, 0.8311, 0.5], ["Sr", 0.6304, 0.3116, 0.5399], ["Tb", 0.2027, 0.2595, 0.9549], ["O", 0.1702, 0.9431, 0.7927], ["Sr", 0.2274, 0.119, 0.7223], ["Sr", 0.3697, 0.3644, 0.4025], ["Sr", 0.6051, 0.8756, 0.5025], ["O", 0.2674, 0.2484, 0.5456], ["Tb", 0.9094, 0.3113, 0.3976], ["O", 0.5528, 0.8792, 0.6958], ["Sr", 0.5927, 0.7035, 0.7327], ["Sr", 0.164, 0.6658, 0.629], ["O", 0.0113, 0.3207, 0.5505], ["Sr", 0.0493, 0.4462, 0.8602], ["O", 0.1354, 0.7458, 0.4584], ["O", 0.5428, 0.688, 0.5287], ["Sr", 0.696, 0.4289, 0.2912], ["O", 0.8092, 0.776, 0.0896], ["O", 0.3336, 0.3547, 0.2188], ["O", 0.2767, 0.9864, 0.5752], ["O", 0.8876, 0.3861, 0.2433], ["Sr", 0.8343, 0.9673, 0.991], ["Sr", 0.6447, 0.0326, 0.7579], ["Tb", 0.0663, 0.9959, 0.2476], ["O", 0.0919, 0.5916, 0.2164], ["O", 0.0901, 0.1402, 0.8765], ["Tb", 0.6503, 0.1802, 0.0335], ["Tb", 0.5039, 0.6354, 0.3333], ["Sr", 0.8146, 0.0615, 0.4719], ["O", 0.5306, 0.4182, 0.6967], ["O", 0.2685, 0.1173, 0.0348], ["Sr", 0.3927, 0.5619, 0.8835], ["Sr", 0.7249, 0.6227, 0.509], ["O", 0.4131, 0.0959, 0.7793], ["O", 0.2765, 0.6398, 0.0133], ["O", 0.2933, 0.873, 0.9577], ["Tb", 0.1674, 0.3788, 0.6091], ["O", 0.9753, 0.8732, 0.3261], ["O", 0.004, 0.0352, 0.0916], ["O", 0.0041, 0.8573, 0.9196], ["O", 0.6348, 0.2858, 0.1819], ["O", 0.5734, 0.5535, 0.1918], ["Sr", 0.0065, 0.7603, 0.0993], ["O", 0.3341, 0.6899, 0.2919], ["Sr", 0.4918, 0.3951, 0.0993], ["Sr", 0.9575, 0.504, 0.117], ["O", 0.5831, 0.3063, 0.9342], ["Sr", 0.4355, 0.099, 0.5407], ["O", 0.5365, 0.4809, 0.4241], ["Sr", 0.623, 0.7022, 0.0724], ["O", 0.079, 0.3578, 0.0404], ["O", 0.5819, 0.6088, 0.9037], ["O", 0.8199, 0.1777, 0.0092], ["Sr", 0.3574, 0.8918, 0.732], ["O", 0.8036, 0.4428, 0.4881], ["O", 0.6123, 0.7673, 0.3044], ["Sr", 0.1717, 0.7433, 0.8764], ["O", 0.5173, 0.0883, 0.1632], ["O", 0.4968, 0.2268, 0.4088], ["O", 0.6983, 0.9982, 0.3148], ["O", 0.9885, 0.9933, 0.5672], ["Tb", 0.1881, 0.6196, 0.3572], ["O", 0.3301, 0.6733, 0.7343], ["O", 0.4617, 0.9596, 0.3897], ["Sr", 0.4404, 0.0043, 0.9814], ["O", 0.0585, 0.5156, 0.68], ["O", 0.4754, 0.8369, 0.1089], ["Sr", 0.3356, 0.1542, 0.2179], ["O", 0.1626, 0.8739, 0.1457], ["O", 0.0082, 0.6101, 0.9499], ["Tb", 0.3099, 0.7798, 0.1105], ["O", 0.8026, 0.8024, 0.4832], ["Tb", 0.6178, 0.1629, 0.3068], ["Sr", 0.8933, 0.7019, 0.8278], ["O", 0.205, 0.3254, 0.777]]}, "structure_after_r2scan": {"lattice_angstrom": [[12.235, 0.349, 0.053], [0.349, 12.46, 0.115], [0.053, 0.115, 12.411]], "sites_fractional": [["Sr", 0.4321, 0.5481, 0.5888], ["O", 0.8703, 0.3848, 0.7937], ["O", 0.2145, 0.043, 0.3279], ["Tb", 0.0047, 0.9449, 0.7471], ["Sr", 0.9436, 0.2323, 0.1354], ["Sr", 0.8074, 0.8132, 0.2852], ["Sr", 0.1243, 0.1221, 0.4802], ["Sr", 0.9096, 0.2009, 0.8439], ["O", 0.2439, 0.5134, 0.498], ["O", 0.8499, 0.0288, 0.7986], ["O", 0.3242, 0.3905, 0.9596], ["Sr", 0.6743, 0.4407, 0.834], ["O", 0.0119, 0.7796, 0.685], ["Tb", 0.552, 0.9215, 0.2445], ["O", 0.6468, 0.0861, 0.5589], ["Sr", 0.2062, 0.4805, 0.1048], ["Sr", 0.2918, 0.8868, 0.4197], ["O", 0.7764, 0.5972, 0.6913], ["Sr", 0.4277, 0.293, 0.8066], ["Tb", 0.1492, 0.9917, 0.9783], ["O", 0.6411, 0.0242, 0.9555], ["O", 0.7501, 0.2368, 0.3895], ["Tb", 0.8926, 0.4569, 0.6388], ["O", 0.9842, 0.1593, 0.3339], ["Tb", 0.9785, 0.8353, 0.5063], ["Sr", 0.6288, 0.3089, 0.5357], ["Tb", 0.2022, 0.257, 0.9564], ["O", 0.1735, 0.9454, 0.7963], ["Sr", 0.2288, 0.1202, 0.7219], ["Sr", 0.3636, 0.3676, 0.397], ["Sr", 0.6156, 0.8814, 0.5088], ["O", 0.2668, 0.2451, 0.5383], ["Tb", 0.9051, 0.3151, 0.396], ["O", 0.5639, 0.8766, 0.7021], ["Sr", 0.5961, 0.6967, 0.7326], ["Sr", 0.1648, 0.6594, 0.6302], ["O", 0.0109, 0.3235, 0.5471], ["Sr", 0.0525, 0.446, 0.8586], ["O", 0.1363, 0.7483, 0.4602], ["O", 0.5404, 0.6898, 0.5297], ["Sr", 0.6811, 0.4208, 0.2895], ["O", 0.8288, 0.708, 0.1167], ["O", 0.3186, 0.3548, 0.215], ["O", 0.2833, 0.9871, 0.5789], ["O", 0.8773, 0.3962, 0.2427], ["Sr", 0.8403, 0.9844, 0.9881], ["Sr", 0.6458, 0.0339, 0.7549], ["Tb", 0.0669, 0.9996, 0.2459], ["O", 0.0833, 0.5977, 0.2203], ["O", 0.0955, 0.1434, 0.8767], ["Tb", 0.6408, 0.1811, 0.0345], ["Tb", 0.5019, 0.6403, 0.3364], ["Sr", 0.8288, 0.0566, 0.4464], ["O", 0.5328, 0.4159, 0.6966], ["O", 0.2695, 0.1129, 0.0395], ["Sr", 0.3964, 0.5624, 0.8896], ["Sr", 0.724, 0.6232, 0.4996], ["O", 0.417, 0.098, 0.7789], ["O", 0.2799, 0.6419, 0.0227], ["O", 0.3025, 0.8719, 0.958], ["Tb", 0.1659, 0.3783, 0.604], ["O", 0.9631, 0.9027, 0.3403], ["O", 0.0035, 0.0466, 0.0889], ["O", 0.9993, 0.8598, 0.9193], ["O", 0.6214, 0.2827, 0.1826], ["O", 0.558, 0.5509, 0.1922], ["Sr", 0.02, 0.7533, 0.0895], ["O", 0.332, 0.7019, 0.298], ["Sr", 0.476, 0.3975, 0.1012], ["Sr", 0.932, 0.5287, 0.1223], ["O", 0.5704, 0.31, 0.9355], ["Sr", 0.4357, 0.0994, 0.5382], ["O", 0.5269, 0.4811, 0.4244], ["Sr", 0.6293, 0.6883, 0.0785], ["O", 0.0707, 0.3535, 0.0362], ["O", 0.5864, 0.6036, 0.9067], ["O", 0.8124, 0.1863, 0.0083], ["Sr", 0.3636, 0.8913, 0.7357], ["O", 0.7913, 0.4346, 0.4922], ["O", 0.624, 0.7569, 0.307], ["Sr", 0.1798, 0.7487, 0.8757], ["O", 0.5156, 0.0852, 0.1633], ["O", 0.4957, 0.2301, 0.4103], ["O", 0.7057, 0.9893, 0.3013], ["O", 0.9901, 0.9967, 0.5694], ["Tb", 0.1879, 0.6243, 0.3553], ["O", 0.3289, 0.6736, 0.7391], ["O", 0.4673, 0.9612, 0.3904], ["Sr", 0.4465, 0.9996, 0.9841], ["O", 0.0517, 0.5173, 0.6771], ["O", 0.4849, 0.8329, 0.1113], ["Sr", 0.3313, 0.1529, 0.2202], ["O", 0.1606, 0.8736, 0.1425], ["O", 0.0259, 0.6106, 0.9465], ["Tb", 0.3168, 0.7803, 0.1132], ["O", 0.8092, 0.7931, 0.4838], ["Tb", 0.6149, 0.1562, 0.3067], ["Sr", 0.9023, 0.697, 0.8177], ["O", 0.2066, 0.3214, 0.771]]}, "run_times": ["r²SCAN and HSE06 on the channel's crystal in our DFT code (8 atoms): 8 s on 16 vCPUs (Intel Xeon).", "melt, quench and vibrations of the glass with PET-MAD, 6 runs (99 atoms): 1,376 to 3,976 s each on 4 vCPUs (AMD EPYC).", "r²SCAN relaxation of the glass in our DFT code, 6 runs (99 atoms): 229 to 599 s each on 16 vCPUs (Intel Xeon).", "levels of the glass in our DFT code, once with HSE06 and twice with dielectric-dependent PBE0, 6 runs (99 atoms): 344 to 666 s each on 16 vCPUs (Intel Xeon).", "melt and quench of the insulator on the channel with PET-MAD, 10 runs (266 atoms): 1,150 to 1,817 s each on 16 vCPUs (AMD EPYC).", "r²SCAN relaxation of the stack in our DFT code, 10 runs (362 atoms): 271 to 878 s each on 16 vCPUs (Intel Xeon)."]}